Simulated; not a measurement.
{"formula": "Rb2GeBr4", "space_group": "I4/mmm", "property": "relaxed structure and formation energy", "method": {"name": "r²SCAN+rVV10", "program": "dft"}, "notes": ["A learned potential took the relaxation's first steps, and DFT finished it. No distortion of lower symmetry was looked for, except any that an order of spins or orbitals brings, so the crystal may be unstable against one.", "The hull is built from a list of measured and predicted phases of these elements, in the same method. Most of those were relaxed by a learned potential and then loosely by DFT, which in a few left the potential's cell as it was.", "A label such as Br1 counts that element's sites, in the structure's order.", "The formation energy is relative to bcc Rb, diamond Ge and solid Br₂.", "Our list of phases has no other structure of this formula, so none was compared.", "The gap of a halide in r²SCAN+rVV10 is typically 25 to 35% too narrow, by our tests."], "structure": {"cell": {"a": 5.405, "c": 17.09}, "sites": [["Rb", "4e", 0, 0, 0.3605], ["Ge", "2a", 0, 0, 0], ["Br", "4c", 0, 0.5, 0], ["Br", "4e", 0, 0, 0.1637]], "relaxed_in": "r²SCAN+rVV10", "before_relaxation": {"source": "a calculated one from the Open Quantum Materials Database", "space_group": "I4/mmm", "cell": {"a": 5.529, "c": 17.38}, "sites": [["Rb", "4e", 0, 0, 0.3592], ["Ge", "2a", 0, 0, 0], ["Br", "4c", 0, 0.5, 0], ["Br", "4e", 0, 0, 0.1625]]}}, "values": {"formation_energy_eV_per_atom": -1.395, "energy_above_hull_meV_per_atom": 28, "cohesive_energy_eV_per_atom": 3.06, "band_gap_eV": 1.19, "gap_is_direct": true, "least_direct_gap_eV": 1.19, "density_g_per_cm3": 3.75, "volume_Å3_per_atom": 35.66, "magnetic_order": "none", "dimensions_of_bonding": 3, "is_polar": false, "nearest_neighbours_Å": {"Ge–Br": 2.7, "Rb–Br": 3.36}, "neighbours": {"Rb": "9 Br (1 at 3.36, 4 at 3.60 and 4 at 3.84 Å)", "Ge": "6 Br (4 at 2.70 and 2 at 2.80 Å) [GeBr₆ octahedron]", "Br1": "2 Ge at 2.70 Å (180° apart) and 4 Rb at 3.60 Å", "Br2": "1 Ge at 2.80 Å and 5 Rb (1 at 3.36 and 4 at 3.84 Å)"}, "lowest_mixture_of_other_formulas": [{"formula": "Rb3Ge2Br7", "space_group": "P2_1/c", "share_of_atoms": 0.686, "formation_energy_eV_per_atom": -1.329, "structure_is_from": "the Materials Project"}, {"formula": "Rb4GeBr6", "space_group": "R-3c", "share_of_atoms": 0.314, "formation_energy_eV_per_atom": -1.627, "structure_is_by_analogy": true}], "energy_above_that_mixture_meV_per_atom": 28}, "notes_on_the_results": {"notes": ["Through its 6 Br, Ge shares corners with 4 Ge (Ge–Br–Ge 180°). That count leaves out Rb.", "No moments survive from a start with parallel spins.", "The band gap is direct, at the zone-boundary point k = (0.5, 0.5, 0). Here k is in the reciprocal axes of the conventional cell."], "on_the_method": {"known_error": "On compounds with a large volume per atom in our tests, it missed measured formation enthalpies by 0.06 eV per atom and volumes by 1.7% on average. Its competing phases and elements may have used any of our builds. Put on one zero, their energies agreed within 0.13 meV per atom in nine of ten, but about one magnetic run in fifty ended in another state."}}, "run_times": {"relaxation_and_ground_state": ["The learned potential PET-MAD, first guess at the structure, which DFT may not use (7 atoms): 11 s on 4 vCPUs (AMD EPYC).", "r²SCAN+rVV10 single point (7 atoms, 36 k-points, spin-polarised): 9 s on 4 vCPUs (Intel Xeon).", "r²SCAN+rVV10 relaxation (7 atoms, 36 k-points, 5 steps): 10 s on 4 vCPUs (Intel Xeon).", "r²SCAN+rVV10 relaxation (7 atoms, 147 k-points, 5 steps): 9 s on 16 vCPUs (Intel Xeon).", "r²SCAN+rVV10 single point with band energies, 4 runs (7 atoms, 36 k-points): from 6 s (bands at 7 k-points) to 13 s (bands at 51 k-points) on 4 vCPUs (Intel Xeon), summing to 33 s.", "Together these used 6.6 vCPU-minutes."]}}